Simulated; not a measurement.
{"reaction": "[Mg(H₂O)₆]²⁺ + F⁻ ⇌ [MgF(H₂O)₅]⁺ + H₂O", "what": "Binding of F⁻, to give Mg(II) with 1 × fluoride, at a net charge of +1", "ligand": {"name": "fluoride", "as_a_neutral_molecule": "HF", "SMILES_without_its_movable_protons,_and_with_its_donors_numbered": "[F-:1]"}, "about": "An equilibrium in water at 25 °C and infinite dilution, of the sort that decides what wet etches, cleans and polishes dissolve and keep in solution. A complex here has one central atom, and is given in its lowest form found, with whatever number of bound waters that has. Ions and ligands are crossed to fill series, so many of these species would really precipitate, polymerise or react further, or form too slowly to be seen, and none of that is considered.", "series": ["Binding of F⁻, to give M(II) with 1 × fluoride, at a net charge of +1", "Binding of L, with a charge of −1, to give Mg(II) with 1 × L, at a net charge of +1", "Binding of F⁻, to give Mg(II) with n × fluoride, at a net charge of +2 − n"], "method": {"solvent": "There are two models of the water, both inside a continuum. The fuller one gives each solute 12 explicit outer waters, beyond any that are bound to its centre. The other has no outer waters. The continuum has no hydrogen bonds, and hydrates small or highly charged ions too weakly, so without outer waters a reaction that neutralises charge is often too favourable by many powers of ten.", "structures": "The learned potential OrbMol-v2, with a cheap continuum and corrections from DFT, searched the number of bound waters, the donors, the protons' places, the shape and the conformation. The lowest forms were then relaxed in B3LYP-D4 by PySCF, in C-PCM water with SMD's radii, with def2-SVP on H to F, def2-TZVP on heavier atoms (less the main groups' f functions), and diffuse functions on N, chalcogens and halogens. They were ranked by their free energy in ωB97M-V, the main method, less 8 kJ/mol for each bound water, which is our estimate of its gain from outer waters. The lowest was given outer waters, as were any close second and any likely form with one or two more bound waters, which may last only among outer ones. The lowest of those was then taken, by that method and the potential's vibrations, or by DFT's own where those were in doubt. It's used in every method. The model with no outer waters uses the form from which that cluster was begun, which needn't be its own lowest. Except under its clusters, a species is described below as it is with no outer waters.", "outer_waters": "The learned potential searched about 250 arrangements of the outer waters on that form, and B3LYP-D4 relaxed the whole of the likeliest cluster in which the solute keeps its protons and ligands. Its vibrations are from one-sided differences of DFT's forces, less the potential's estimate of their anharmonic error. A solute X has the chemical potential of X(H₂O)₁₂, less that of (H₂O)₁₂ at a twelfth of the liquid's concentration. One minimum so stands for the liquid's many arrangements. Bound waters may come off as it relaxes, which leaves more than 12 outer ones, and those further ones are subtracted at water's own chemical potential. The solute's conformation isn't searched again among the waters, so it may keep an inner hydrogen bond that they would really open. A free ligand, or an ion with only water's ligands, usually has the mean of two or three independent searches. Any CCSD(T) value with outer waters is ωB97M-V's, plus what CCSD(T) changes in the reaction without them, in which each proton is for this counted as H₃O⁺ less H₂O. There is none if a species has another form among the waters.", "free_energies": "All methods share the terms for nuclear motion: a rigid rotor with B3LYP-D4's unscaled harmonic vibrations, from differences of its forces, with Grimme's free-rotor entropy for modes under about 100 cm⁻¹. Small imaginary wavenumbers, which waters' nearly free turns often give, count as real. The terms include the spin's multiplicity and the symmetry number, which for a complex and its clusters is that of its donors on the nearest ideal polyhedron, halved if it's chiral and its ligand isn't. A linear complex has the whole molecule's, if that is larger. Other forms, conformers and orbital degeneracy aren't counted. Solutes are at 1 mol/L, and water is the pure liquid.", "energies": "Final energies are single points by PySCF, in the def2-TZVPD basis with density fitting, in SMD's continuum of water at 25 °C, with SMD18's radii for Br and I and at least 2 Å for each metal. Elements past Kr have def2's scalar-relativistic core potentials, and there is no other relativity, no spin–orbit coupling and no counterpoise correction. The second continuum is C-PCM, with 1.2 times the van der Waals radii (1.32 Å for H, and at least 2.4 Å for metals) and no surface tensions. The values in a vacuum are on the same structures. There most ions with two or more negative charges don't bind their last electrons, which only the basis holds in.", "water": "With outer waters, a water molecule's chemical potential is the step from (H₂O)₁₂ to (H₂O)₁₃, by the means of about 16 searches of each. Without them, it's that of one molecule in the continuum, at 55.34 mol/L.", "properties": "Charges, spins and Wiberg's bond orders are of ωB97M-V's orbitals in SMD, in intrinsic atomic orbitals that are built on the free atoms' Hartree–Fock orbitals. The frontier levels are that calculation's too, where the lowest empty one is often a diffuse state, and the dipole is about the centre of mass.", "tests": "Of 464 species that were searched again with twice the starts, 13 came out over 14 kJ/mol lower with outer waters, which is 2.5 powers of ten in a constant, and 13 as much higher. The largest fall was 25 kJ/mol. Of 925 searches of outer waters on ions that had several, 1 ended over 25 kJ/mol above their middle one, or the lower of two. Such a stray is left out, but wouldn't be noticed in a complex with a ligand, which nearly always has only one. In 189 reactions with no outer waters, ωB97M-V/def2-QZVPPD was 2.9 kJ/mol from the main method on average (4.2% of their free energies' mean size). In 189 reactions with no outer waters, ωB97M-V by Psi4 was 0.9 kJ/mol from the main method on average (1.3% of their free energies' mean size).", "runs": "The runs below include those on rival forms, whose warnings needn't apply to the forms that are used."}, "results": [{"model": "with 12 outer waters", "equation": "[Mg(H₂O)₆]²⁺ + F⁻ ⇌ [MgF(H₂O)₅]⁺ + H₂O", "known_error": "Against 553 binding constants that were measured, or follow from measured constants, ωB97M-V's values with 12 outer waters were 2.5 powers of ten off on average (50% of their mean size), with a mean error of +1.8. The other methods' average misses were: PBE0-D3(BJ) 3.3, r²SCAN-D4 2.9, CCSD(T) 2.5 (on 131). Between like-charged cases that differ only in the ion or the ligand, the 2741 changes were off by 67% of their measured mean size, and 92% of the 1754 of a power of ten or more had the right sign. Within one oxidation state, the 2708 changes were off by 67% of their measured mean size, and 92% of the 1736 of a power of ten or more had the right sign. The check of ωB97M-V, whose marks were 2 powers of ten, 50% and 85%, was missed. For the 270 with a ligand that we class, like this one, as binding by one donor, the mean error was +0.3, with a standard deviation of 1.9. For the 137 with this case's charges, the mean error was +1.3, with a standard deviation of 2.0. For the 8 with this ion, the mean error was +4.2, with a standard deviation of 4.9. For the 44 with this ligand, the mean error was +0.1, with a standard deviation of 1.5.", "scatter": "Independent searches of one solute's outer waters scatter by about 6 kJ/mol, which here is a standard deviation of about 1.3 in the value.", "log₁₀ K of binding": {"ωB97M-V": 3.6, "PBE0-D3(BJ)": 2.9, "r²SCAN-D4": 3.5}, "agreement": "The 3 methods agree in sign, and span 0.7, or 19% of ωB97M-V's value. They share the structures and the model of the water, whose errors aren't in that spread."}, {"model": "with no outer waters", "equation": "[Mg(H₂O)₆]²⁺ + F⁻ ⇌ [MgF(H₂O)₅]⁺ + H₂O", "known_error": "Against 553 binding constants that were measured, or follow from measured constants, ωB97M-V's values with no outer waters were 9.3 powers of ten off on average (185% of their mean size), with a mean error of +9.3. The other methods' average misses were: PBE0-D3(BJ) 10.0, r²SCAN-D4 10.1, LC-ωPBE-D3(BJ) 10.4, CCSD(T) 9.1 (on 188). Between like-charged cases that differ only in the ion or the ligand, the 2741 changes were off by 121% of their measured mean size, and 93% of the 1754 of a power of ten or more had the right sign. Within one oxidation state, the 2708 changes were off by 120% of their measured mean size, and 93% of the 1736 of a power of ten or more had the right sign. The check of ωB97M-V, whose marks were 2 powers of ten, 50% and 85%, was missed. For the 270 with a ligand that we class, like this one, as binding by one donor, the mean error was +6.9, with a standard deviation of 5.1. For the 137 with this case's charges, the mean error was +7.7, with a standard deviation of 4.2. For the 8 with this ion, the mean error was +10.5, with a standard deviation of 6.7. For the 44 with this ligand, the mean error was +14.4, with a standard deviation of 3.7.", "log₁₀ K of binding": {"ωB97M-V": 14.0, "PBE0-D3(BJ)": 13.7, "r²SCAN-D4": 14.8, "LC-ωPBE-D3(BJ)": 13.1}, "agreement": "The 4 methods agree in sign, and span 1.7, or 12% of ωB97M-V's value. They share the structures and the model of the water, whose errors aren't in that spread.", "in_another_continuum": {"ωB97M-V in C-PCM": 16.1}}], "free_energy's_parts_kJ_per_mol": {"ωB97M-V energy in a vacuum": -926.7, "ωB97M-V SMD solvation": 850.7, "B3LYP-D4 nuclear motion, with spin and symmetry": -3.8, "total with no outer waters": -79.9, "ωB97M-V change to the model with outer waters": 59.4, "total with 12 outer waters": -20.5}, "species": [{"species": "[Mg(H₂O)₆]²⁺", "spin": "singlet", "coordination_number": 6, "shape": "octahedral", "bonds_to_the_centre": [{"donor": "H₂O", "B3LYP-D4_lengths_Å": [2.085, 2.085, 2.086, 2.086, 2.086, 2.086], "ωB97M-V_bond_orders": [0.09, 0.09, 0.09, 0.09, 0.09, 0.09]}], "ωB97M-V_charges_e": {"Mg": 1.67, "H₂O, on average": 0.06}, "most_positive_proton": {"on": "O", "ωB97M-V_charge_e": 0.436, "B3LYP-D4_bond_length_Å": 0.97}, "ωB97M-V_levels_eV": {"highest filled": -12.231, "lowest empty": 0.372}, "ωB97M-V_dipole_D": 0.16, "ωB97M-V_SMD_solvation_energy_kJ_per_mol": -878.1, "B3LYP-D4_zero_point_energy_kJ_per_mol": 380.1, "B3LYP-D4_symmetric_stretch_of_the_bonds_to_the_centre_cm⁻¹": 332, "symmetry_number": 24, "searched": {"relaxations by the learned potential": 264, "constitutions ranked by DFT": 9, "forms that DFT began to relax": 6}, "other_forms": [{"form": "[Mg(H₂O)₅]²⁺", "spin": "singlet", "shape": "trigonal bipyramidal", "donors": {"H₂O": 5}, "free_energy_above_it_with_no_outer_waters_kJ_per_mol": {"ωB97M-V": 18.7, "PBE0-D3(BJ)": 16.6, "r²SCAN-D4": 20.1, "LC-ωPBE-D3(BJ)": 15.7}}], "its_clusters_with_outer_waters": [{"hydrogen_bonds_given_to_the_outer_waters": 10, "hydrogen_bonds_taken_from_them": 3, "ωB97M-V_charge_on_them_e": 0.54, "B3LYP-D4_bonds_to_the_centre_Å": {"H₂O": [2.044, 2.091, 2.097, 2.108, 2.116, 2.134]}, "ωB97M-V_chemical_potential_less_that_with_no_outer_waters_kJ_per_mol": -10.9}, {"hydrogen_bonds_given_to_the_outer_waters": 11, "hydrogen_bonds_taken_from_them": 4, "ωB97M-V_charge_on_them_e": 0.52, "B3LYP-D4_bonds_to_the_centre_Å": {"H₂O": [2.077, 2.101, 2.101, 2.102, 2.118, 2.119]}, "ωB97M-V_chemical_potential_less_that_with_no_outer_waters_kJ_per_mol": -5.4}, {"hydrogen_bonds_given_to_the_outer_waters": 11, "hydrogen_bonds_taken_from_them": 4, "ωB97M-V_charge_on_them_e": 0.55, "B3LYP-D4_bonds_to_the_centre_Å": {"H₂O": [2.08, 2.086, 2.103, 2.107, 2.119, 2.124]}, "ωB97M-V_chemical_potential_less_that_with_no_outer_waters_kJ_per_mol": -5.2}]}, {"species": "F⁻", "spin": "singlet", "ωB97M-V_most_negative_donor's_charge_e": -1.0, "ωB97M-V_levels_eV": {"highest filled": -10.196, "lowest empty": 3.901}, "ωB97M-V_dipole_D": 0.0, "ωB97M-V_SMD_solvation_energy_kJ_per_mol": -358.7, "B3LYP-D4_zero_point_energy_kJ_per_mol": 0.0, "symmetry_number": 1, "its_clusters_with_outer_waters": [{"hydrogen_bonds_given_to_the_outer_waters": 0, "hydrogen_bonds_taken_from_them": 5, "ωB97M-V_charge_on_them_e": -0.36, "ωB97M-V_chemical_potential_less_that_with_no_outer_waters_kJ_per_mol": -73.5}, {"hydrogen_bonds_given_to_the_outer_waters": 0, "hydrogen_bonds_taken_from_them": 4, "ωB97M-V_charge_on_them_e": -0.35, "ωB97M-V_chemical_potential_less_that_with_no_outer_waters_kJ_per_mol": -68.4}, {"hydrogen_bonds_given_to_the_outer_waters": 0, "hydrogen_bonds_taken_from_them": 4, "ωB97M-V_charge_on_them_e": -0.33, "ωB97M-V_chemical_potential_less_that_with_no_outer_waters_kJ_per_mol": -70.5}]}, {"species": "[MgF(H₂O)₅]⁺", "spin": "singlet", "coordination_number": 6, "shape": "octahedral", "opposite_each_other": ["F and H₂O", "H₂O and H₂O", "H₂O and H₂O"], "bonds_to_the_centre": [{"donor": "F", "B3LYP-D4_lengths_Å": [1.891], "ωB97M-V_bond_orders": [0.12]}, {"donor": "H₂O", "B3LYP-D4_lengths_Å": [2.114, 2.115, 2.118, 2.122, 2.125], "ωB97M-V_bond_orders": [0.08, 0.09, 0.09, 0.09, 0.09]}], "ωB97M-V_charges_e": {"Mg": 1.67, "F": -0.92, "H₂O, on average": 0.05}, "most_positive_proton": {"on": "O", "ωB97M-V_charge_e": 0.433, "B3LYP-D4_bond_length_Å": 0.97}, "ωB97M-V_levels_eV": {"highest filled": -11.488, "lowest empty": 0.444}, "ωB97M-V_dipole_D": 8.93, "ωB97M-V_SMD_solvation_energy_kJ_per_mol": -355.4, "B3LYP-D4_zero_point_energy_kJ_per_mol": 321.0, "symmetry_number": 4, "searched": {"relaxations by the learned potential": 264, "constitutions ranked by DFT": 13, "forms that DFT began to relax": 6}, "other_forms": [{"form": "[MgF(H₂O)₄]⁺", "spin": "singlet", "shape": "trigonal bipyramidal", "donors": {"F": 1, "H₂O": 4}, "free_energy_above_it_with_no_outer_waters_kJ_per_mol": {"ωB97M-V": 9.4, "PBE0-D3(BJ)": 6.5, "r²SCAN-D4": 11.3, "LC-ωPBE-D3(BJ)": 6.1}}], "B3LYP-D4_harmonic_wavenumbers_cm⁻¹": "66 84 91 93 94 103 125 137 142 146 154 160 173 174 235 251 272 289 298 305 322 326 371 376 465 470 476 502 505 535 1575 1577 1578 1581 1585 3763 3765 3766 3766 3767 3837 3839 3840 3840 3841", "B3LYP-D4_atoms_Å": "Mg 0.000 0.000 0.000; F 0.217 -0.714 -1.737; O -0.138 0.780 1.960; O -1.814 1.042 -0.371; O 1.000 1.794 -0.503; O -1.198 -1.628 0.632; O 1.758 -0.932 0.739; H -0.991 1.138 2.252; H 0.199 0.265 2.711; H -1.806 1.719 -1.066; H -2.603 0.505 -0.546; H 1.444 2.312 0.187; H 1.622 1.766 -1.248; H -1.145 -1.937 1.550; H -1.170 -2.432 0.088; H 2.294 -1.411 0.087; H 2.391 -0.427 1.273", "its_clusters_with_outer_waters": [{"hydrogen_bonds_given_to_the_outer_waters": 10, "hydrogen_bonds_taken_from_them": 6, "ωB97M-V_charge_on_them_e": 0.27, "B3LYP-D4_bonds_to_the_centre_Å": {"F": [1.986], "H₂O": [2.079, 2.095, 2.097, 2.146, 2.156]}, "ωB97M-V_chemical_potential_less_that_with_no_outer_waters_kJ_per_mol": -27.7}], "the_first_cluster's_B3LYP-D4_atoms_Å": "Mg 0.000 0.000 0.000; F 0.552 -0.728 -1.764; O -0.523 0.682 1.912; O -1.694 0.958 -0.732; O 1.104 1.744 -0.357; O -1.203 -1.757 0.338; O 1.686 -0.953 0.924; H -1.473 0.934 2.079; H -0.287 0.098 2.673; H -1.725 1.358 -1.638; H -2.561 0.546 -0.550; H 1.378 2.233 0.446; H 1.883 1.725 -0.966; H -0.823 -2.332 1.041; H -1.225 -2.312 -0.480; H 2.399 -1.113 0.266; H 2.106 -0.492 1.693; O -2.300 -0.093 4.930; H -1.394 -0.388 4.686; H -2.757 -0.897 5.218; O -1.009 -2.824 -2.170; H -0.344 -2.094 -2.196; H -0.497 -3.641 -2.259; O 3.125 1.550 -2.211; H 2.455 1.443 -2.921; H 3.372 0.627 -1.992; O 0.378 -2.967 2.241; H 1.047 -2.443 1.739; H 0.709 -3.877 2.279; O 0.837 0.953 -3.761; H 0.710 0.252 -3.071; H 0.908 0.484 -4.606; O 1.387 2.603 2.286; H 0.555 2.072 2.280; H 1.179 3.438 2.732; O -3.092 1.146 2.571; H -3.478 0.497 1.943; H -2.962 0.661 3.419; O 3.138 -1.170 -1.407; H 3.529 -1.972 -1.785; H 2.199 -1.149 -1.713; O 2.610 0.322 3.167; H 2.350 1.253 2.972; H 3.544 0.344 3.423; O -1.622 2.057 -3.212; H -1.551 3.023 -3.163; H -0.732 1.746 -3.506; O 0.248 -0.890 4.066; H 0.287 -1.747 3.585; H 1.150 -0.512 3.983; O -3.690 -0.600 0.505; H -2.904 -1.195 0.517; H -4.445 -1.147 0.242"}], "run_times": ["a search by a learned potential (OrbMol-v2, with a cheap continuum), with single points by B3LYP-D4 in C-PCM water in PySCF, 3 runs (3 to 22 atoms): 18 to 225 s each on 8 vCPUs (AMD EPYC).", "relaxation of the likeliest forms by B3LYP-D4 in C-PCM water, in PySCF, 3 runs (16 to 19 atoms): 117 to 510 s each on 8 vCPUs (AMD EPYC).", "a search by a learned potential (OrbMol-v2, with a cheap continuum), with single points and forces by B3LYP-D4 in C-PCM water in PySCF, 2 runs (20 to 22 atoms): 144 to 221 s each on 8 vCPUs (AMD EPYC, Intel Xeon).", "relaxation of the likeliest forms by B3LYP-D4 in C-PCM water, in PySCF (3 atoms): 17 s on 4 vCPUs (AMD EPYC).", "vibrations by B3LYP-D4 in C-PCM water, in PySCF, 2 runs (3 to 14 atoms): 5 to 334 s each on 4 vCPUs (AMD EPYC).", "def2-TZVPD single points in PySCF, in four functionals in SMD water, and in ωB97M-V also in C-PCM and a vacuum, 8 runs (1 to 19 atoms): 8 to 306 s each on 4 vCPUs (AMD EPYC).", "vibrations by B3LYP-D4 in C-PCM water, in PySCF, 3 runs (16 to 19 atoms): 150 to 206 s each on 16 vCPUs (AMD EPYC, Intel Xeon).", "a search of outer waters by a learned potential (OrbMol-v2, with a cheap continuum), 7 runs (37 to 55 atoms): 409 to 1,400 s each on 32 vCPUs (AMD EPYC).", "relaxation with outer waters by B3LYP-D4 in C-PCM water, in PySCF, 7 runs (37 to 55 atoms): 219 to 666 s each on 16 vCPUs (AMD EPYC).", "vibrations with outer waters by B3LYP-D4 in C-PCM water, in PySCF, 11 runs (37 to 55 atoms): 590 to 2,068 s each on 32 vCPUs (AMD EPYC, Intel Xeon).", "def2-TZVPD single points in PySCF, in three functionals in SMD water, 4 runs (53 to 55 atoms): 853 to 1,024 s each on 16 vCPUs (AMD EPYC, Intel Xeon).", "single point by B3LYP-D4 in C-PCM water, in PySCF (1 atoms): 10 s on 4 vCPUs (AMD EPYC).", "def2-TZVPD single points in PySCF, in three functionals in SMD water, 3 runs (37 atoms): 510 to 528 s each on 8 vCPUs (AMD EPYC)."]}